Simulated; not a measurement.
{"formula": "BaPdWO6", "space_group": "P312", "property": "surface energy and band edges", "of": {"face": "(1 1 -2 0)", "termination": "O, with O at 0.61 Å beneath it as cut"}, "method": {"name": "r²SCAN on a slab, with HSE06 for the band edges that are marked so", "program": "dft", "known_error": "In our tests on ten faces, ionisation energies were on average 0.4 eV off in HSE06 and 0.8 in r²SCAN, and up to 1.1 and 1.7 too low (MgO), and seven faces' affinities 0.3 and 0.4 eV off on average, and up to 0.9 and 1.2; the surface energy is untested."}, "notes": ["The band edges are the crystal's own, and leave out the face's states in the gap.", "The cut isn't flat, but goes round some atoms.", "The cut breaks 7.7 Ba–O (2.69 Å) and 7.7 Pd–O (2.00 Å) bonds per nm², for the two new faces together.", "The slab is bare and stoichiometric. A learned potential (PET-OMat) chose its cut and starting positions, from which r²SCAN relaxed it, with its middle held. A reconstruction may have been missed.", "The values leave out spin–orbit coupling.", "The remaining notes are on the crystal's structure and ground state.", "In our tests on compounds of Rh, Ir, Pd, Pt or Au with oxygen or a halogen, the gap in r²SCAN was typically 30 to 50% narrower than HSE06's, which may itself be too wide."], "values": {"surface_energy_J_per_m2": 1.02, "ionisation_energy_eV": 6.74, "electron_affinity_eV": 4.9, "ionisation_energy_hse06_eV": 7.68, "electron_affinity_hse06_eV": 4.61, "gap_at_face_eV": 0.5, "empty_surface_states_below_conduction_bottom_eV": 1.34, "tensile_surface_stress_averaged_over_directions_N_per_m": 0.0, "outer_atoms_move_out_from_slab_middle_A": {"O": -0.29}}, "structure": {"cell": {"a": 5.256, "c": 5.719}, "sites": [["Ba", "1a", 0, 0, 0], ["Pd", "1d", "1/3", "2/3", 0.5], ["W", "1f", "2/3", "1/3", 0.5], ["O", "6l", 0.3895, 0.0112, 0.6897]], "relaxed_in": "r²SCAN", "starting_structure": "a calculated one from the Alexandria database", "slab": {"atoms": 54, "thickness_A": 15.8, "surface_cell": {"a": 5.72, "b": 9.1, "gamma": 90.0}}}, "ground_state": {"method": "r²SCAN", "program": "dft", "energy_above_hull_meV_per_atom": 79, "magnetic_order": "none"}, "run_times": {"this_property": ["The learned potential PET-OMat, first guess at the structure, which DFT may not use (9 atoms): 8 s on 4 vCPUs (AMD EPYC).", "The learned potential PET-OMat, screening and relaxations of candidate slabs, 5 runs (at most 128 atoms): from 1.7 min (1 face) to 8.4 min (13 faces) on 16 vCPUs, summing to 20 min.", "r²SCAN single point, 17 runs: from 20 s (54 atoms, 6 k-points, cell with vacuum) to 1.8 min (45 atoms, 110 k-points, cell with vacuum) on 16 vCPUs, summing to 12 min.", "r²SCAN single point, 6 runs: from 18 s (9 atoms, 84 k-points) to 36 s (9 atoms, 288 k-points) on 4 vCPUs (Intel Xeon), summing to 2.6 min.", "r²SCAN relaxation in a fixed cell, 8 runs (cell with vacuum): from 34 s (36 atoms, 6 k-points, 10 steps) to 1.7 min (81 atoms, 9 k-points, 8 steps) on 16 vCPUs, summing to 8.6 min.", "r²SCAN single point with band energies, 4 runs (cell with vacuum): from 92 s (72 atoms, 12 k-points, bands at 18 k-points) to 5.9 min (81 atoms, 16 k-points, bands at 14 k-points) on 16 vCPUs, summing to 11 min.", "r²SCAN single point with band energies, 2 runs (9 atoms, bands at 1 k-point): 11 s (81 k-points) and 11 s (4×4×4 k-mesh) on 4 vCPUs (Intel Xeon).", "HSE06 single point with band energies (9 atoms, 81 k-points, bands at 2 k-points): 12 s on 16 vCPUs (AMD EPYC).", "HSE06 single point, 4 runs (6 k-points, cell with vacuum): from 74 s to 4.2 min (both of those: 54 atoms) on 16 vCPUs, summing to 9.9 min.", "Together these used 17 vCPU-hours.", "These runs were for 6 cuts of its faces together."]}}